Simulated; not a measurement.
{"film": "Co", "face": "Co(0001)", "precursor": "Co(acac)2", "co_reactants": ["B2H6"], "abbreviations": {"Hacac": "acetylacetone (enol), C5H8O2", "acac": "acetylacetonate, C5H7O2"}, "about": "A calculated cycle of thermal atomic layer deposition (ALD), in growth on one face of the film itself, so it says nothing of nucleation on another material. Its values are calculated, and use a measurement only where they say so. The precursor and the process may never have been tried, and volatility wasn't calculated. * marks an adsorbed species, (g) a gas and (s) a solid. Formulas show which atoms are joined, and no multiple bonds.", "caveat": "In rev-vdW-DF2's tests of this slab with Cl, CO and an adatom, a finer k-mesh than the energies' moved an energy of adsorption by up to 0.02 eV (1.2%), a wider cell (where the site was the same) by 0.01 eV (0.7%), and more held layers by 0.02 eV (0.9%), where the percentages are of those energies' mean size. r²SCAN+rVV10 makes the clean slab a stronger magnet than rev-vdW-DF2 does (1.80 μB an atom against 1.67), and can stand apart on it: counted from CH₄ and H₂, it puts a C atom 0.67 eV higher, against at most 0.13 on the pure metals without spin.", "series": ["Thermal ALD on Co(0001) with B2H6, in which the metal's precursor changes", "Thermal ALD on Co(0001) from Co(acac)2, in which the co-reactant changes", "Thermal ALD from Co(acac)2 and B2H6, in which the film or its face changes"], "conditions": "Co(acac)2 at 10 Pa for 2 s, then B2H6 at 100 Pa for 10 s, each followed by 5 s in vacuum. Single BH3 units are in equilibrium with larger molecules, which are taken to land as such units with no barrier.", "method": {"slab": "The slab was cut from the crystal at rev-vdW-DF2's lattice (a = 2.478, c = 4.003 Å), and is 6.0 Å thick, with its lowest 50% of atoms held. It's a magnet in rev-vdW-DF2, with up to 1.7 μB on an atom, and the learned potentials that proposed its structures take no spin.", "dft": "Plane-wave PAW DFT in our DFT code. Each adsorbed fragment and each step was calculated alone on a slab about 11 to 14 Å wide. Learned potentials proposed poses and paths, and rev-vdW-DF2 gave the structures and the adsorbates' harmonic vibrations. r²SCAN+rVV10, optB88-vdW and RPBE are single points on those. optB88-vdW is close kin to rev-vdW-DF2, so their agreement shows little. RPBE has no dispersion, and can leave a molecule unbound on those structures, which acts as a false barrier to its landing, so its kinetics means little for bulky precursors.", "network": "The steps were listed by rule: the loss of each ligand, the scissions of small fragments, chosen transfers of H and of ligands, and the ways to volatile products. A step outside that list may be faster. A metal complex or silane that any of our cycles doses is taken only in the pose in which it lands, even where a step makes it on the face. Some have a form that is lower by 0.2 to about 2 eV, so such a step can be far too slow. A larger ligand breaks down only by the one or two routes that a rough search with the learned potential PET-MAD found easiest, and takes H in one order. That choice matters: for one Ru precursor, adding other cycles' carbon fragments cut the growth 7 to 600 times, and the precursor's own deposition thousands of times.", "rates": "Harmonic transition-state theory, on the adsorbates' own modes less a saddle's lowest, with those under 50 cm⁻¹ raised to that, and ideal gases with their full entropy. There's no tunnelling, and equivalent paths count once. Diffusion and a molecule's landing in its adsorbed state are assumed to have no barrier. An atom joins or leaves a solid, with no barrier, as a bare adatom. On a flat face a lone one usually lies well above the solid, so the last ligand may leave more easily at a real step or island. A metal atom can also do so with one of the face's O, as at a kink, and in a further run with one halogen. Either can give etching, which may or may not be real. Where DFT's layers of a compound film's own elements, or of Al or Zn, gather into islands, atoms also pass straight between those and the solids, which can speed etching as well as growth, though a step's values are a lone adatom's. Other atoms first have to leave theirs.", "simulation": "Our own mean-field rate equations, with 15 sites a nm² and nothing fitted to measurements, ran from the clean face for up to 100 cycles. Residues can go on building up for thousands, so even a growth that isn't marked as still changing may later fall, or stop. By-products never return, one with a metal, Si or B but no C or H leaves no faster than its vapour pressure in that functional allows (where it isn't also a reactant, and the calculated solids and 100 Pa of O2 can make it up; RPBE's is often many powers of ten above the others', and can give false etching), and the face keeps its structure. In a cycle, residues stay on top and block the face, and a solid that their chemical potentials favour is only noted. The precursor was also run by itself, on the steps that all its cycles on this face share, and once more with its metal's carbides, nitrides, oxides and phosphides free to grow and one atomic layer of the film within reach. Any carbon of its own can also become graphite, with no barrier, in a third such run, and in no other. In those three its own O, and its N except on a nitride, are crowded as its other fragments are. No other solid has a surface of its own, so the model can miss the growth of an oxide that ends a real window. The cycles ended sooner only where they repeated exactly, or were very slow to integrate. Any others are marked as still changing if their deposit varied by over 5% plus 0.005 atoms a nm² in the last 30, unless they swing. A swing's mean can depend on the time steps. Si or B that nothing takes up stays adsorbed, so its dose limits itself by assumption. Bare foreign adatoms that are under 1e-20 a site name no solid, unless the face also holds islands of them, or bare carbon chains.", "crowding": "A fragment's binding weakens as in DFT's layers of it, or of one with the same two or more atoms other than H, and steeply beyond the densest, which a small cell can make too sharp for a large ligand. Any other, and NH3, is raised by the layer's spreading pressure times its van der Waals footprint, and if it's volatile by at most its binding. Any attraction in DFT's layers is left out, unless single atoms gather into islands. A gas with a calculated vapour pressure counts as volatile above 1e-4 Pa, a sharp switch that can itself start or stop the growth. Only this cycle's own layers lend their curves, so another cycle on this face may crowd the same fragment differently. A molecule that may lie on top of the layer takes almost no room, so one that evaporates slowly can pile up past a layer. A metal complex's saddle is raised as its reactants are, and any other by the mean of its two sides. There are no hydrogen bonds between unlike species, so NH3 and H2O are hindered too much. In 5678 of our rev-vdW-DF2 calculations of a fragment or a saddle in a layer of another, made after this rule was chosen, the mean rise was 0.52 eV, and 0.80 eV by this rule, whose mean error was 0.50 eV (77% of the rises' mean size). 40% of those layers were of O, CO, Cl or F, and 75% on pure metals. A full layer can jam, since a step's products need their whole size in it, which can give a false lack of growth. Growth can be very sensitive to those sizes: making one residue 7% smaller cut one cycle's a hundredfold, and giving fragments that differ only in H their own sizes, in place of one, moved some onsets by over 200 K, in several functionals alike. The model also assumes that H crowds only H, that bare metal atoms crowd only each other, that a co-reactant's own O, N, halogen, Si, B, Al or Zn species crowd only each other (but for O beside a halide or oxide precursor), and that all the rest crowd each other. In DFT's layers those groups do crowd each other. The assumption stands in for a real layer's defects and for reactions on top of it, so the groups' amounts can add up to more than a real face holds. One further run has a single group. Where a layer was calculated in two cells, and its lone fragment binds more strongly in the wider one than in the narrower, that gain is left out, as is any smaller repulsion. B with one or two H or halogens and no layer of its own is assumed to be crowded as B is, since by its footprint a full layer of B could never leave."}, "checks_against_measurements": ["This model missed our pass mark against published processes (70% of each outcome right, and temperatures within 50 K, better than guessing their median and 75% in order). So did an earlier version, whose cases guided its changes. It ran at its own doses, on flat faces, and is fitted to no case, but wasn't built blind to any. Growth counted, self-limited or not, at any temperature that the paper tried, unless one foreign solid stayed favoured. The figures are rev-vdW-DF2's. Its new cases are too few for a pass. Of 6 processes that grew the metal, it grew it in 3, but all of those are just old cases with one more dose. In 6 that grew an oxide or a nitride, it grew no metal, but nothing else either. For 7 precursors, its temperatures of decomposition were a mean 219 K from the published ones (42% of the absolute temperature; +162 K with its sign), or 120 K (23%; +40 K) if their carbon can become graphite, against 85 K for guessing their median. Many of the published ones are only upper bounds, and one is disputed. On the old cases, which are no test of the changes, it grew the metal in 19 of the 24 that did (RPBE in 4, and rev-vdW-DF2 in 2 if every adsorbate crowds every other), and wrongly in 3 of the 11 that didn't. It was off by 78 K (16%; +58 K) in 18 lowest reported temperatures of growth, against 47 K for guessing, and by 267 K (50%; +255 K) in 8 of decomposition, or 126 K (24%; +37 K) with graphite, against 86 K. Temperatures outside 50 to 650 °C count as those ends, and without graphite 9 of the 15 precursors didn't decompose below 650 °C. Most of the processes that grew the metal burn the ligands of Ru, Rh or Ir, and none confirms the model's growth from a chloride, or of a silicide or an aluminide.", "The model also missed our pass mark on published processes for Co, Cu, Ni, Pt, W and four nitrides, with no silicide or aluminide among them. They were listed beforehand, but the model was then changed after runs on closely related cycles, and a few weren't calculated. In rev-vdW-DF2 it grew the metal in 13 of 15 that did (7 if every adsorbate crowds every other, and 4 in RPBE), though two of those were only a Cu precursor's own decomposition. The count stayed at 13 until more of nitrogen's steps were added, which made it 14, but that came after these results had been seen, so the gain is no test. It grew the metal in just 2 of 12 more that had been set aside as poorer tests. It grew a conducting nitride in 2 of 10 that did, and only from 450 °C. Of 28 that gave an oxide, another nitride or nothing, it wrongly grew the conductor in 11 (4 with that crowding), and nothing in 14. With O₂ or O₃ as the only co-reactant, all 12 processes of Co, Cu, Ni and W really gave oxides, but it gave the metal in 7. It was off by a mean 122 K (23% of the absolute temperature; +89 K with its sign) in 11 lowest reported temperatures of growth, most of all on the nitrides, against 79 K for guessing their median. In 11 temperatures of decomposition, many only bounds and none on Cu or Ni, it was off by 264 K (51%; +264 K), or 135 K (26%; +84 K) with graphite, against 66 K. Those figures count as 650 °C the 2 that didn't grow below that, and the 7 that didn't decompose (1 with graphite).", "Against the tabulated enthalpies of 26 whole reactions of 12 precursors (halides, carbonyls and RuO₄), for each molecule of precursor, the mean absolute error was 1.57 eV (47% of the mean size) in rev-vdW-DF2, 1.59 (47%) in r²SCAN+rVV10, 1.94 (57%) in optB88-vdW and 1.76 (52%) in RPBE. Every one was too far uphill in every method, so the methods' spread doesn't show this error. VASP repeated three of them in all but RPBE, and was a further 0.05 to 0.36 eV uphill (2% to 13% of the error). In rev-vdW-DF2, 93 differences between them of over 0.3 eV (5.1 on average) were 15% off, and 95% had the right sign. So rev-vdW-DF2 missed our pass mark (0.5 eV and 15%). For 3 that burn two precursors' ligands, the mean absolute error was 5.53 eV (8.9% of the mean size) in rev-vdW-DF2, 4.46 (7.1%) in r²SCAN+rVV10, 5.67 (9.1%) in optB88-vdW and 4.88 (7.8%) in RPBE. So rev-vdW-DF2 missed our pass mark (the same).", "Against 15 barriers of small molecules on Ru, Rh, Ir and NiAl, derived from measurements (three are those of functionals that match molecular beams, one of them RPBE), the mean absolute error was 0.41 eV (46% of the mean size) in rev-vdW-DF2, 0.50 (55%) in r²SCAN+rVV10, 0.35 (39%) in optB88-vdW and 0.16 (18%) in RPBE. On average rev-vdW-DF2 put the 7 from the gas 0.56 eV (77%) too low, the 5 splittings on the surface 0.29 eV (31%) too low and the 3 recombinations 0.28 eV (22%) too high. In rev-vdW-DF2, 29 differences between them of over 0.2 eV (0.87 on average) were 58% off, and 86% had the right sign. So rev-vdW-DF2 missed our pass mark (0.2 eV and 25%, with differences under 50% off and 85% right in sign). RPBE met it. Trends between faces are barely tested. No measured case had a halogen, a precursor or a large ligand, or was on Mo or a silicide.", "Against 9 binding energies of H, O and small molecules on Ru, Rh and Ir, derived from measurements, the mean absolute error was 0.33 eV (29% of the mean size) in rev-vdW-DF2, 0.49 (43%) in r²SCAN+rVV10, 0.33 (29%) in optB88-vdW and 0.29 (25%) in RPBE. In rev-vdW-DF2, all of them were too strong. RPBE's error is mostly that of NH₃ and two alkanes, which it binds too weakly or not at all. In rev-vdW-DF2, 7 differences between them of over 0.2 eV (0.61 on average) were 25% off, and 100% had the right sign. So rev-vdW-DF2 missed our pass mark (0.2 eV and 25%, with differences under 50% off and 85% right in sign). Trends between faces are barely tested. No measured case had a halogen, a precursor or a large ligand, or was on Mo or a compound."], "this_network": {"fragments": 65, "steps": {"with a saddle": 84, "with no saddle on their lowest proposed path": 3, "with an estimated top": 4}, "layers": 13}, "how_steps_are_given": "Each functional's list is the reaction energy and the barrier (electronic, in eV), and log10 of the rate constant per second at 200, 300 and 400 °C. All are for the bare face, and count from reactants that lie apart, so crowding changes them. A rate is the constant times each reactant's coverage, and a landing's is for one site at its dose's pressure. The bonds and the prefactor are rev-vdW-DF2's, and the prefactor goes with the electronic barrier at 300 °C. The lists of fastest steps rank only scissions, chosen transfers and desorption, and not additions or most other reverse steps, which may be faster.", "cycle": {"simulation": "rev-vdW-DF2's at 400 °C", "outcome": "no growth of Co, with solid B favoured", "route": "A closed route for one unit of film, which doesn't run at any useful rate. It's pieced together from the commonest steps in any of that simulation's cycles, with a preference for taking up a co-reactant and for ordinary by-products.", "net": {"reaction": "Co(acac)2(g) + BH3(g) → Co(s) + BH2OC(CH3)(CHC(CH3)(O))(g) + 2 C2H4(g) + CO2(g)", "electronic energy, and free energy at 200, 300 and 400 °C with each gas at 1 bar, in eV": {"rev-vdW-DF2": [-1.13, -2.68, -2.99, -3.29], "r²SCAN+rVV10": [-0.56, -2.11, -2.42, -2.72], "optB88-vdW": [-0.98, -2.53, -2.84, -3.14], "RPBE": [-1.54, -3.09, -3.4, -3.7]}, "agreement": "The functionals agree on the sign at 300 °C, where they differ by up to 0.98 eV, or 34% of its mean size.", "by_other_methods": {"about": "Enthalpy at 298 K, partly from measurement. The gases and the solid's free atoms are in each method, in Gaussians, with rev-vdW-DF2's vibrations. The atoms condense by their elements' measured enthalpies of sublimation (CRC Handbook, 2000), and a compound forms from its elements in rev-vdW-DF2. It has no spin–orbit coupling, whose lowering of a heavy atom would put deposition further downhill. No rate or simulation uses it. Against the tabulated enthalpies of 12 reductions of gaseous halides and oxides by H₂, the mean absolute error was 0.46 eV (20% of the mean size) in ωB97M-V, 0.55 (23%) in ωB97M(2) and 0.35 (15%) in CCSD(T). So ωB97M-V missed our pass mark (0.5 eV and 15%). On the 26 reactions by which the slabs' methods were checked, the mean absolute error was 0.72 eV (21% of the mean size) in ωB97M-V, 0.85 (25%) in ωB97M(2) and 0.32 (9.4%) in CCSD(T). On the 3 that burn ligands, the mean absolute error was 1.68 eV (2.7% of the mean size) in ωB97M-V, 1.68 (2.7%) in ωB97M(2) and 0.32 (2.1%) in CCSD(T) (on the 1 that gave a value). No scored case had Rh or Ir. The double hybrid ωB97M(2) can break down on Ni and Co complexes: it gives 4.0 eV for Ni(CO)4 → Ni + 4 CO, over twice CCSD(T)'s 1.9. No scored case had Co.", "enthalpy_at_25_°C_eV": {"ωB97M-V": -0.9, "ωB97M(2)": -0.74}}}, "doses": [{"dose": "Co(acac)2", "sum": "Co(acac)2(g) + B* → Co(s) + BH2OC(CH3)(CHC(CH3)(O))(g) + 5/4 C2H4(g) + CO2(g) + 3/2 C*", "steps": [{"step": "Co(acac)2(g) → Co(acac)2*", "rev-vdW-DF2": [-2.58, 0.0, 3.7, 3.7, 3.6], "r²SCAN+rVV10": [-2.63, 0.0, 3.7, 3.7, 3.6], "optB88-vdW": [-2.51, 0.0, 3.7, 3.7, 3.6], "RPBE": [1.26, 1.26, -17.5, -15.1, -13.5]}, {"step": "Co(acac)2* → Co(CH3C(O)CHC(CH2)O)(acac)* + H*", "rev-vdW-DF2": [-0.37, 0.32, 10.5, 10.9, 11.2], "r²SCAN+rVV10": [-0.37, 0.38, 9.9, 10.4, 10.7], "optB88-vdW": [-0.29, 0.43, 9.4, 10.0, 10.4], "RPBE": [-0.11, 0.6, 7.6, 8.5, 9.1], "bonds_at_the_saddle": "C–H 1.46 Å", "log10_prefactor": 13.7}, {"step": "Co(CH3C(O)CHC(CH2)O)(acac)* → Co(acac)* + CH3C(O)CHC(CH2)O*", "note": "Its lowest proposed path only rose, with no saddle, so the barrier is a lower bound for that path.", "rev-vdW-DF2": [0.42, 0.75, 6.0, 7.2, 8.1], "r²SCAN+rVV10": [0.27, 0.29, 10.9, 11.3, 11.6], "optB88-vdW": [0.57, 0.84, 5.0, 6.5, 7.5], "RPBE": [0.26, 0.73, 6.1, 7.4, 8.2], "log10_prefactor": 13.8}, {"step": "Co(acac)* → Co* + acac*", "rev-vdW-DF2": [0.09, 0.54, 6.2, 7.2, 8.0], "r²SCAN+rVV10": [-0.03, 0.57, 5.8, 6.9, 7.7], "optB88-vdW": [0.08, 0.52, 6.4, 7.4, 8.1], "RPBE": [0.09, 0.63, 5.3, 6.5, 7.3], "bonds_at_the_saddle": "Co–O 2.71 Å", "log10_prefactor": 12.0}, {"step": "CH3C(O)CHC(CH2)O* → CH2C(O)CHC(CH2)O* + H*", "rev-vdW-DF2": [-0.13, 0.78, 6.0, 7.2, 8.1], "r²SCAN+rVV10": [-0.29, 0.96, 4.1, 5.7, 6.8], "optB88-vdW": [-0.01, 0.84, 5.4, 6.7, 7.7], "RPBE": [0.14, 0.9, 4.7, 6.2, 7.2], "bonds_at_the_saddle": "C–H 1.51 Å", "log10_prefactor": 14.1}, {"step": "CH2C(O)CHC(CH2)O* → CH2C(O)CHC(CH)O* + H*", "rev-vdW-DF2": [0.21, 0.79, 6.2, 7.5, 8.4], "r²SCAN+rVV10": [0.13, 0.98, 4.2, 5.8, 7.0], "optB88-vdW": [0.27, 0.86, 5.5, 6.9, 7.8], "RPBE": [0.32, 0.91, 4.9, 6.4, 7.5], "bonds_at_the_saddle": "C–H 1.76 Å", "log10_prefactor": 14.5}, {"step": "CH2C(O)CHC(CH)O* → CH2C(O)CHC(C)O* + H*", "rev-vdW-DF2": [0.07, 0.61, 7.7, 8.7, 9.4], "r²SCAN+rVV10": [0.25, 0.79, 5.8, 7.1, 8.0], "optB88-vdW": [0.12, 0.66, 7.1, 8.2, 9.0], "RPBE": [0.15, 0.7, 6.7, 7.8, 8.7], "bonds_at_the_saddle": "C–H 1.65 Å", "log10_prefactor": 14.0}, {"step": "CH2C(O)CHC(C)O* → CH2C(O)CHCC* + O*", "rev-vdW-DF2": [-0.54, 0.99, 3.2, 5.0, 6.3], "r²SCAN+rVV10": [-0.34, 0.92, 4.0, 5.7, 6.8], "optB88-vdW": [-0.6, 0.98, 3.4, 5.2, 6.4], "RPBE": [-0.66, 1.08, 2.3, 4.3, 5.6], "bonds_at_the_saddle": "C–O 1.89 Å", "log10_prefactor": 13.8}, {"step": "CH2C(O)CHCC* → CCCHCO* + CH2*", "rev-vdW-DF2": [0.35, 0.65, 7.2, 8.3, 9.0], "r²SCAN+rVV10": [0.61, 0.66, 7.1, 8.2, 9.0], "optB88-vdW": [0.42, 0.73, 6.3, 7.5, 8.4], "RPBE": [0.44, 0.76, 6.0, 7.3, 8.2], "bonds_at_the_saddle": "C–C 1.97 Å", "log10_prefactor": 14.0}, {"step": "CCCHCO* → CHCC* + CO*", "rev-vdW-DF2": [-0.33, 0.53, 8.2, 9.2, 9.9], "r²SCAN+rVV10": [-0.25, 0.49, 8.7, 9.6, 10.2], "optB88-vdW": [-0.3, 0.53, 8.2, 9.2, 9.9], "RPBE": [-0.38, 0.32, 10.5, 11.0, 11.4], "bonds_at_the_saddle": "C–C 1.68 Å", "log10_prefactor": 13.9}, {"step": "CHCC* → C2* + CH*", "rev-vdW-DF2": [0.15, 1.06, 1.6, 3.6, 4.9], "r²SCAN+rVV10": [0.31, 1.14, 0.8, 2.8, 4.3], "optB88-vdW": [0.1, 1.03, 1.9, 3.8, 5.1], "RPBE": [0.17, 1.09, 1.3, 3.3, 4.7], "bonds_at_the_saddle": "C–C 2.19 Å", "log10_prefactor": 12.9}, {"step": "CO* + O* → CO2*", "rev-vdW-DF2": [1.2, 1.43, -2.2, 0.5, 2.4], "r²SCAN+rVV10": [1.07, 1.16, 0.7, 2.8, 4.4], "optB88-vdW": [1.15, 1.41, -2.0, 0.6, 2.5], "RPBE": [0.49, 1.3, -0.8, 1.6, 3.3], "bonds_at_the_saddle": "O–C 1.59 Å", "log10_prefactor": 13.0}, {"step": "CO2* → CO2(g)", "rev-vdW-DF2": [0.16, 0.16, 12.5, 12.6, 12.7], "r²SCAN+rVV10": [0.23, 0.23, 11.7, 12.0, 12.1], "optB88-vdW": [0.21, 0.21, 11.9, 12.1, 12.3], "RPBE": [-0.07, 0.0, 13.0, 13.1, 13.1], "log10_prefactor": 14.0}, {"step": "CH2* → CH* + H*", "rev-vdW-DF2": [-0.38, 0.19, 11.6, 11.9, 12.1], "r²SCAN+rVV10": [-0.24, 0.37, 9.7, 10.3, 10.7], "optB88-vdW": [-0.37, 0.22, 11.3, 11.6, 11.8], "RPBE": [-0.31, 0.25, 11.0, 11.4, 11.6], "bonds_at_the_saddle": "C–H 1.58 Å", "log10_prefactor": 13.5}, {"step": "CH* → C* + H*", "times": "2", "rev-vdW-DF2": [0.28, 1.03, 3.3, 5.1, 6.3], "r²SCAN+rVV10": [0.4, 1.22, 1.3, 3.4, 4.9], "optB88-vdW": [0.33, 1.09, 2.7, 4.5, 5.9], "RPBE": [0.44, 1.2, 1.6, 3.6, 5.1], "bonds_at_the_saddle": "C–H 1.66 Å", "log10_prefactor": 14.2}, {"step": "B* + H* → BH*", "rev-vdW-DF2": [-0.25, 0.41, 9.5, 10.3, 10.8], "r²SCAN+rVV10": [-0.33, 0.46, 8.9, 9.8, 10.4], "optB88-vdW": [-0.33, 0.42, 9.4, 10.2, 10.8], "RPBE": [-0.43, 0.41, 9.5, 10.2, 10.8], "bonds_at_the_saddle": "B–H 1.92 Å", "log10_prefactor": 13.9}, {"step": "BH* + H* → BH2*", "rev-vdW-DF2": [0.08, 0.23, 11.3, 11.8, 12.1], "r²SCAN+rVV10": [0.01, 0.23, 11.3, 11.8, 12.1], "optB88-vdW": [0.07, 0.24, 11.2, 11.7, 12.0], "RPBE": [0.03, 0.22, 11.5, 11.9, 12.2], "bonds_at_the_saddle": "B–H 1.88 Å", "log10_prefactor": 13.8}, {"step": "acac* + BH2* → BH2OC(CH3)(CHC(CH3)(O))*", "rev-vdW-DF2": [-0.38, 0.48, 7.3, 8.2, 8.8], "r²SCAN+rVV10": [-0.36, 0.51, 7.0, 8.0, 8.6], "optB88-vdW": [-0.33, 0.47, 7.4, 8.3, 8.9], "RPBE": [-0.19, 0.57, 6.3, 7.4, 8.2], "bonds_at_the_saddle": "B–O 2.02 Å", "log10_prefactor": 12.4}, {"step": "BH2OC(CH3)(CHC(CH3)(O))* → BH2OC(CH3)(CHC(CH3)(O))(g)", "rev-vdW-DF2": [1.65, 1.65, 1.0, 4.2, 6.4], "r²SCAN+rVV10": [1.91, 1.91, -1.8, 1.9, 4.4], "optB88-vdW": [1.47, 1.47, 2.9, 5.8, 7.7], "RPBE": [-0.67, 0.0, 13.0, 13.1, 13.1], "log10_prefactor": 18.6}, {"step": "2 C* → C2*", "times": "1/4", "rev-vdW-DF2": [-0.29, 1.16, 1.1, 3.2, 4.8], "r²SCAN+rVV10": [-1.29, 0.87, 4.3, 5.9, 7.0], "optB88-vdW": [-0.31, 1.18, 0.9, 3.1, 4.6], "RPBE": [-0.58, 1.06, 2.2, 4.2, 5.5], "bonds_at_the_saddle": "C–C 1.90 Å", "log10_prefactor": 13.5}, {"step": "C2* + H* → CHC*", "times": "5/4", "rev-vdW-DF2": [-0.48, 0.74, 5.9, 7.3, 8.3], "r²SCAN+rVV10": [-0.34, 0.94, 3.8, 5.6, 6.8], "optB88-vdW": [-0.49, 0.76, 5.7, 7.1, 8.1], "RPBE": [-0.53, 0.78, 5.5, 7.0, 8.0], "bonds_at_the_saddle": "C–H 1.69 Å", "log10_prefactor": 13.9}, {"step": "CHC* + H* → C2H2*", "times": "5/4", "rev-vdW-DF2": [-0.25, 0.68, 6.4, 7.6, 8.5], "r²SCAN+rVV10": [-0.32, 0.85, 4.6, 6.2, 7.3], "optB88-vdW": [-0.28, 0.7, 6.2, 7.5, 8.4], "RPBE": [-0.34, 0.73, 5.9, 7.2, 8.2], "bonds_at_the_saddle": "C–H 1.68 Å", "log10_prefactor": 13.6}, {"step": "C2H2* + H* → CH2CH*", "times": "5/4", "rev-vdW-DF2": [0.77, 0.94, 2.6, 4.4, 5.7], "r²SCAN+rVV10": [0.94, 0.98, 2.2, 4.1, 5.4], "optB88-vdW": [0.68, 0.93, 2.7, 4.5, 5.8], "RPBE": [0.64, 0.89, 3.1, 4.8, 6.0], "bonds_at_the_saddle": "C–H 1.22 Å", "log10_prefactor": 12.7}, {"step": "CH2CH* + H* → C2H4*", "times": "5/4", "rev-vdW-DF2": [-0.03, 0.49, 7.9, 8.9, 9.5], "r²SCAN+rVV10": [-0.16, 0.5, 7.9, 8.8, 9.5], "optB88-vdW": [-0.08, 0.53, 7.5, 8.5, 9.2], "RPBE": [-0.15, 0.53, 7.4, 8.5, 9.2], "bonds_at_the_saddle": "C–H 1.67 Å", "log10_prefactor": 13.2}, {"step": "C2H4* → C2H4(g)", "times": "5/4", "rev-vdW-DF2": [1.15, 1.15, 4.5, 6.6, 8.0], "r²SCAN+rVV10": [1.33, 1.33, 2.7, 5.1, 6.7], "optB88-vdW": [1.04, 1.04, 5.7, 7.6, 8.9], "RPBE": [0.28, 0.28, 13.0, 13.1, 13.1], "log10_prefactor": 16.7}, {"step": "Co* → Co(s)", "reaction_energy_eV": {"rev-vdW-DF2": -1.03, "r²SCAN+rVV10": -0.95, "optB88-vdW": -0.98, "RPBE": -0.94}}]}, {"dose": "B2H6", "sum": "BH3(g) + 3/2 C* → 3/4 C2H4(g) + B*", "steps": [{"step": "BH3(g) → BH3*", "rev-vdW-DF2": [-2.33, 0.0, 0.8, 2.4, 3.6], "r²SCAN+rVV10": [-2.44, 0.0, 0.1, 1.9, 3.2], "optB88-vdW": [-2.15, 0.0, 1.4, 2.9, 4.0], "RPBE": [-1.66, 0.0, 1.3, 2.9, 4.0]}, {"step": "BH3* → BH2* + H*", "rev-vdW-DF2": [0.05, 0.33, 10.7, 11.3, 11.7], "r²SCAN+rVV10": [0.15, 0.33, 10.7, 11.3, 11.7], "optB88-vdW": [0.06, 0.34, 10.6, 11.1, 11.5], "RPBE": [0.02, 0.28, 11.3, 11.7, 12.1], "bonds_at_the_saddle": "B–H 1.72 Å", "log10_prefactor": 14.2}, {"step": "BH2* → BH* + H*", "rev-vdW-DF2": [-0.08, 0.15, 12.3, 12.6, 12.7], "r²SCAN+rVV10": [-0.01, 0.21, 11.7, 12.0, 12.3], "optB88-vdW": [-0.07, 0.17, 12.2, 12.4, 12.6], "RPBE": [-0.03, 0.18, 12.0, 12.3, 12.5], "bonds_at_the_saddle": "B–H 1.88 Å", "log10_prefactor": 13.9}, {"step": "BH* → B* + H*", "rev-vdW-DF2": [0.25, 0.66, 6.7, 7.8, 8.6], "r²SCAN+rVV10": [0.33, 0.79, 5.3, 6.7, 7.7], "optB88-vdW": [0.33, 0.74, 5.8, 7.1, 8.0], "RPBE": [0.43, 0.84, 4.8, 6.3, 7.3], "bonds_at_the_saddle": "B–H 1.92 Å", "log10_prefactor": 13.6}, {"step": "2 C* → C2*", "times": "3/4", "values": "as above"}, {"step": "C2* + H* → CHC*", "times": "3/4", "values": "as above"}, {"step": "CHC* + H* → C2H2*", "times": "3/4", "values": "as above"}, {"step": "C2H2* + H* → CH2CH*", "times": "3/4", "values": "as above"}, {"step": "CH2CH* + H* → C2H4*", "times": "3/4", "values": "as above"}, {"step": "C2H4* → C2H4(g)", "times": "3/4", "values": "as above"}]}]}, "competing_reactions": {"fastest_steps_of_each_reactant_and_ligand": {"Co(acac)2*": [{"step": "Co(acac)2* → Co(CH3C(O)CHC(CH2)O)(acac)* + H*", "values": "as above"}, {"step": "Co(acac)2* → Co(acac)* + acac*", "note": "Its top isn't a converged saddle, but is held where a learned potential's was.", "rev-vdW-DF2": [0.16, 0.1, 2.2, 3.7], "r²SCAN+rVV10": [-0.04, 0.97, 2.6, 4.3, 5.5], "optB88-vdW": [0.28, 1.38, -1.8, 0.7, 2.4], "RPBE": [0.0, 1.44, -2.4, 0.2, 2.0], "log10_prefactor": 12.8}, {"step": "Co(acac)2* + H* → Co(acac)* + Hacac*", "note": "Its top isn't a converged saddle, but is held where a learned potential's was.", "rev-vdW-DF2": [0.85, -3.3, -0.1, 2.2], "r²SCAN+rVV10": [0.94, 1.54, -2.3, 0.8, 2.9], "optB88-vdW": [0.96, 1.66, -3.6, -0.4, 1.9], "RPBE": [0.6, 1.37, -0.5, 2.2, 4.1], "log10_prefactor": 14.3}, {"step": "Co(acac)2* → Co(acac)2(g)", "rev-vdW-DF2": [2.58, 2.58, -6.7, -1.8, 1.6], "r²SCAN+rVV10": [2.63, 2.63, -7.2, -2.3, 1.2], "optB88-vdW": [2.51, 2.51, -6.0, -1.3, 2.0], "RPBE": [-1.26, 0.0, 13.0, 13.1, 13.1], "log10_prefactor": 20.8}], "BH3*": [{"step": "BH3* → BH2* + H*", "values": "as above"}, {"step": "BH3* → BH3(g)", "rev-vdW-DF2": [2.33, 2.33, -8.0, -3.7, -0.7], "r²SCAN+rVV10": [2.44, 2.44, -9.1, -4.6, -1.5], "optB88-vdW": [2.15, 2.15, -6.0, -2.0, 0.7], "RPBE": [1.66, 1.66, -0.7, 2.3, 4.4], "log10_prefactor": 16.9}], "acac*": [{"step": "acac* → CH3C(O)CHC(CH2)O* + H*", "rev-vdW-DF2": [-0.12, 0.85, 5.8, 7.1, 8.1], "r²SCAN+rVV10": [-0.06, 0.93, 4.9, 6.4, 7.5], "optB88-vdW": [0.0, 0.94, 4.8, 6.3, 7.4], "RPBE": [0.15, 1.02, 3.9, 5.6, 6.8], "bonds_at_the_saddle": "C–H 1.54 Å", "log10_prefactor": 14.6}]}, "the_precursor_alone": {"about": "One dose and purge of the precursor on the clean face at 400 °C, in rev-vdW-DF2's simulation.", "gases_given_off_less_taken_up_per_nm2": {"H2(g)": 16, "CO(g)": 9.0, "Co(acac)2(g)": -2.3, "CO2(g)": 0.14}, "left_on_each_nm2": {"C*": 14}, "one_of_its_routes": "Co(acac)2(g) → Co(s) + 4 CO(g) + 7 H2(g) + 6 C*", "steps": [{"step": "Co(acac)2(g) → Co(acac)2*", "values": "as above"}, {"step": "Co(acac)2* → Co(CH3C(O)CHC(CH2)O)(acac)* + H*", "values": "as above"}, {"step": "Co(CH3C(O)CHC(CH2)O)(acac)* → Co(acac)* + CH3C(O)CHC(CH2)O*", "values": "as above"}, {"step": "Co(acac)* → Co(CH3C(O)CHC(CH2)O)* + H*", "rev-vdW-DF2": [-0.4, 0.44, 9.1, 9.8, 10.3], "r²SCAN+rVV10": [-0.47, 0.38, 9.8, 10.4, 10.8], "optB88-vdW": [-0.26, 0.45, 9.0, 9.7, 10.2], "RPBE": [-0.11, 0.32, 10.4, 10.9, 11.2], "bonds_at_the_saddle": "C–H 1.44 Å", "log10_prefactor": 13.7}, {"step": "Co(CH3C(O)CHC(CH2)O)* → Co* + CH3C(O)CHC(CH2)O*", "rev-vdW-DF2": [0.38, 0.68, 4.9, 6.2, 7.1], "r²SCAN+rVV10": [0.38, 0.38, 8.3, 9.0, 9.5], "optB88-vdW": [0.34, 0.62, 5.5, 6.7, 7.5], "RPBE": [0.35, 0.68, 4.8, 6.1, 7.0], "bonds_at_the_saddle": "Co–O 2.65 Å", "log10_prefactor": 12.1}, {"step": "CH3C(O)CHC(CH2)O* → CH2C(O)CHC(CH2)O* + H*", "times": "2", "values": "as above"}, {"step": "CH2C(O)CHC(CH2)O* → CH2C(O)CHC(CH)O* + H*", "times": "2", "values": "as above"}, {"step": "CH2C(O)CHC(CH)O* → CH2C(O)CHC(C)O* + H*", "times": "2", "values": "as above"}, {"step": "CH2C(O)CHC(C)O* → CC(O)CHCO* + CH2*", "times": "2", "rev-vdW-DF2": [0.73, 0.98, 3.9, 5.6, 6.8], "r²SCAN+rVV10": [1.36, 1.36, -0.2, 2.2, 3.9], "optB88-vdW": [0.77, 1.02, 3.5, 5.2, 6.5], "RPBE": [0.57, 1.0, 3.7, 5.4, 6.6], "bonds_at_the_saddle": "C–C 2.04 Å", "log10_prefactor": 14.2}, {"step": "CC(O)CHCO* → OCCHCO* + C*", "times": "2", "rev-vdW-DF2": [-0.1, 0.62, 6.8, 7.9, 8.6], "r²SCAN+rVV10": [0.21, 0.81, 4.8, 6.2, 7.2], "optB88-vdW": [-0.12, 0.62, 6.8, 7.9, 8.6], "RPBE": [0.04, 0.74, 5.5, 6.8, 7.7], "bonds_at_the_saddle": "C–C 1.92 Å", "log10_prefactor": 13.3}, {"step": "OCCHCO* → CHCO* + CO*", "times": "2", "rev-vdW-DF2": [-0.78, 0.45, 9.2, 10.0, 10.6], "r²SCAN+rVV10": [-0.72, 0.51, 8.6, 9.5, 10.1], "optB88-vdW": [-0.73, 0.47, 8.9, 9.8, 10.4], "RPBE": [-0.91, 0.27, 11.1, 11.5, 11.9], "bonds_at_the_saddle": "C–C 1.73 Å", "log10_prefactor": 13.9}, {"step": "CHCO* → CO* + CH*", "times": "2", "rev-vdW-DF2": [-0.47, 0.44, 8.9, 9.7, 10.2], "r²SCAN+rVV10": [-0.01, 0.66, 6.5, 7.7, 8.5], "optB88-vdW": [-0.53, 0.42, 9.1, 9.8, 10.3], "RPBE": [-0.51, 0.37, 9.6, 10.3, 10.7], "bonds_at_the_saddle": "C–C 1.76 Å", "log10_prefactor": 13.5}, {"step": "CO* → CO(g)", "times": "4", "rev-vdW-DF2": [1.79, 1.79, -2.8, 0.4, 2.6], "r²SCAN+rVV10": [1.69, 1.69, -1.8, 1.2, 3.3], "optB88-vdW": [1.71, 1.71, -2.0, 1.0, 3.2], "RPBE": [1.22, 1.22, 3.2, 5.3, 6.8], "log10_prefactor": 16.1}, {"step": "CH2* → CH* + H*", "times": "2", "values": "as above"}, {"step": "CH* → C* + H*", "times": "4", "values": "as above"}, {"step": "2 H* → H2*, with no saddle by assumption", "times": "7", "note": "Many starts of H2* fell apart as they relaxed on the learned potential PET-MAD, so the simulation lets it split and rejoin with no saddle, beside any path that has one. DFT didn't test that.", "reaction_energy_eV": {"rev-vdW-DF2": 0.81, "r²SCAN+rVV10": 0.94, "optB88-vdW": 0.78, "RPBE": 0.78}}, {"step": "H2* → H2(g)", "times": "7", "rev-vdW-DF2": [0.29, 0.29, 11.6, 12.0, 12.3], "r²SCAN+rVV10": [0.34, 0.34, 11.0, 11.6, 11.9], "optB88-vdW": [0.22, 0.22, 12.4, 12.7, 12.9], "RPBE": [0.02, 0.02, 13.0, 13.1, 13.1], "log10_prefactor": 14.6}, {"step": "Co* → Co(s)", "values": "as above"}]}, "by_thermodynamics": {"about": "Each reactant's most favourable overall reaction by itself or with the film, whatever its rate, among the calculated solids and this network's gases, by rev-vdW-DF2's free energy at 300 °C.", "Co(acac)2": {"reaction": "Co(acac)2(g) → Co(s) + 9/2 C(s) + 2 CO2(g) + 7/2 CH4(g)", "electronic energy, and free energy at 200, 300 and 400 °C with each gas at 1 bar, in eV": {"rev-vdW-DF2": [-2.98, -6.06, -6.64, -7.2], "r²SCAN+rVV10": [-2.51, -5.58, -6.16, -6.72], "optB88-vdW": [-2.88, -5.96, -6.53, -7.1], "RPBE": [-3.25, -6.33, -6.91, -7.47]}, "agreement": "The functionals agree on the sign at 300 °C, where they differ by up to 0.75 eV, or 11% of its mean size."}, "B2H6": {"reaction": "2 Co(s) + B2H6(g) → 2 CoB(s) + 3 H2(g)", "electronic energy, and free energy at 200, 300 and 400 °C with each gas at 1 bar, in eV": {"rev-vdW-DF2": [-1.73, -3.04, -3.24, -3.45], "r²SCAN+rVV10": [-1.18, -2.49, -2.69, -2.9], "optB88-vdW": [-1.36, -2.67, -2.87, -3.08], "RPBE": [-1.19, -2.5, -2.7, -2.91]}, "agreement": "The functionals agree on the sign at 300 °C, where they differ by up to 0.55 eV, or 19% of its mean size."}}, "decomposition_in_the_gas": {"method": "Single points in Gaussian bases in our DFT code, on PBE0-D3(BJ) structures, for the single steps that a search with the learned potential OrbMol-v2 found likeliest. Saddles have transition-state theory's rates, and bonds that break without one a ceiling, from rejoining at every collision. The rates are for 10 Pa of the vapour in 100 Pa of N2, and are forward ones alone, so less is lost where the products rejoin. Surfaces, chains and routes of several steps aren't counted, and can be far faster. Against 5 measured rates of silanes' and aluminium alkyls' eliminations at high pressure, the rates were off by a mean factor of 18.1 in ωB97M-V, 19.8 in PBE0-D3(BJ) and 86.0 in r²SCAN-D4. As free-energy barriers, in ωB97M-V, 8 differences between them of over 0.2 eV (0.68 on average) were 29% off, and 100% had the right sign. So ωB97M-V missed our pass mark (tenfold, with differences under 50% off and 85% right in sign). No transition metal's rate was checked, nor the slowing at low pressure. These rates aren't in the simulation.", "Co(acac)2": {"fastest_at_400_°C": "Co(acac)2 → Co(acac)(CH3) + CH3C(O)CHCO", "log10 of a ceiling on the calculated channels' forward rate per second at 200, 300 and 400 °C": {"ωB97M-V": [-13.3, -8.4, -4.9], "PBE0-D3(BJ)": [-13.6, -8.6, -5.1], "r²SCAN-D4": [-11.6, -6.2, -3.0], "ωB97M(2)": [-12.9, -8.0, -4.6]}}, "B2H6": {"fastest_at_400_°C": "BH3 → BH + H2", "doubts": ["These are the rates of the route through single BH3 alone, and neither the vapour's rate nor a ceiling on it: at 300 °C it's mostly oligomers, which may decompose far faster by themselves.", "The splitting of B2H6 isn't counted as decomposition. In ωB97M-V, under 0.1% of the formula units in 10 Pa are single BH3 at 100 °C, and 12.3% at 400 °C. The total lacks their reactions with each other, and the oligomers' own channels."], "log10 of the calculated channels' forward rate per second at 200, 300 and 400 °C": {"ωB97M-V": [-31.9, -23.5, -17.6], "PBE0-D3(BJ)": [-34.6, -25.7, -19.4], "r²SCAN-D4": [-33.9, -25.1, -19.0], "ωB97M(2)": [-32.9, -24.3, -18.2], "CCSD(T)": [-30.6, -22.4, -16.6]}}}}, "simulated_growth": {"about": "Simulated every 25 °C. Growth is the metal's atoms a nm² in the last cycle, and counts from 0.15. It's unlimited, as in chemical vapour deposition, if it's over 30 or if a dose of the precursor by itself still deposits over a quarter as much after 200 to 1,900 s of it, on the shared steps, which lack any traps or routes that this cycle's add. That deposit may then still be changing, by tenfold or more. What one reactant deposits otherwise is named at about that share, and etching is a net loss of the metal. Such rates assume an endless supply of gas. Self-limited growth needn't be saturated, since the cycle may clear the residues that stop a reactant by itself. A window is where growth is self-limited, the metal's share of the deposit is within 9 at.% of the film's, the precursor doesn't go on depositing with its residues, and no foreign solid is named. One is named only if it's favoured at the end of every dose (in unlimited growth, of the precursor's), among the elements and the incomplete set of compounds, nearly all binary, that were calculated. The face also has to hold over one atom a nm² of each of its foreign elements, even if only in whole ligands, so a solid may be favoured within a window too. Of several, the one that gains most for each of its atoms is named, though another may be more stable. All four functionals put every checked deposition from a halide, a carbonyl or RuO4 too far uphill, by about half of its enthalpy's mean size, so a lack of growth, or etching, may be false even where they agree.", "doubt": "With no Hubbard U, rev-vdW-DF2 forms CoO from its elements with a static energy of -1.58 eV, 32% less in size than r²SCAN+rVV10's -2.33, so it may miss an oxide. The precursor's carbon has no sink in the model's main runs, so any that stays shuts the face, and limits the growth by assumption. A lack of deposition by the precursor alone, or a window's upper end, is therefore no sign that it's stable. In the other limit, if its carbon can also become graphite with no barrier, which may be too easy, the precursor alone first goes on depositing at 150 °C in rev-vdW-DF2. Only bare C atoms and chains become graphite, so any other fragments can jam the face, and delay that by over 100 K. Each functional takes free Co(acac)2 at its own lowest spin, with 1 unpaired electron in rev-vdW-DF2, but 3 in r²SCAN+rVV10. On the face they all began from rev-vdW-DF2's spin, so one that favours another may bind it too weakly, by up to several tenths of an eV. Near or below the simulated amounts of B* and C*, DFT's layers rebuild the face or react, so their saturation is unsure, and a real face may go on reacting.", "rev-vdW-DF2": {"outcomes": {"50 to 75 °C": "no growth of Co, with solid B2O3 favoured", "100 °C": "no growth of Co, with solid B6O favoured", "125 to 650 °C": "no growth of Co, with solid B favoured"}, "°C": [100, 150, 200, 250, 300, 350, 400], "Co in a cycle": [0, 0, 0, 0, 0, 0, 0], "Co from the precursor alone, with no sink for its carbon": [0, 0, 0, 0, 0, 0, 0], "Co from the precursor alone, if its residues can form solids, and its carbon graphite, with no barrier": [0, 0.22, 7.0, 100, 940, 5800, 26000], "C left in broken ligands by its first dose": [12, 12, 14, 14, 14, 14, 14], "at_400_°C_where_the_cycles_give_no_growth": {"left_on_each_nm2": {"B*": 25, "C*": 14}, "most_limiting_step": "The face is still slowly filling with C, of which the doses remove less than they bring."}}, "r²SCAN+rVV10": {"outcomes": {"50 to 75 °C": "no growth of Co, with solid B2O3 favoured", "100 to 150 °C": "no growth of Co, with solid B13C2 favoured", "175 to 650 °C": "no growth of Co, with solid B favoured"}, "°C": [100, 150, 200, 250, 300, 350, 400], "Co in a cycle": [0, 0, 0, 0, 0, 0, 0], "Co from the precursor alone, with no sink for its carbon": [0, 0, 0, 0, 0, 0, 0], "Co from the precursor alone, if its residues can form solids, and its carbon graphite, with no barrier": [0, 0.0071, 0.5, 5.6, 33, 21, 8.0], "C left in broken ligands by its first dose": [12, 12, 13, 12, 12, 11, 9.0], "at_400_°C_where_the_cycles_give_no_growth": {"left_on_each_nm2": {"B*": 25, "C2*": 4.2, "C*": 0.98, "CHCC*": 0.23}, "most_limiting_step": "Co(acac)2* → Co(CH3C(O)CHC(CH2)O)(acac)* + H*, in the dose and purge of Co(acac)2. Its barrier on the bare face is 0.38 eV. Made ten times faster both ways, it raises the growth a few cycles later from 3.7e-07 to 3.9e-06, the most of 20 tried that pile up no residue. Over the last 20 of 200 more cycles the mean growth is 4.3e-07 with that haste, and 4.3e-08 without."}}, "optB88-vdW": {"outcomes": {"50 to 75 °C": "no growth of Co, with solid B2O3 favoured", "100 °C": "no growth of Co, with solid B6O favoured", "125 to 650 °C": "no growth of Co, with solid B favoured"}, "°C": [100, 150, 200, 250, 300, 350, 400], "Co in a cycle": [0, 0, 0, 0, 0, 0, 0], "Co from the precursor alone, with no sink for its carbon": [0, 0, 0, 0, 0, 0, 0], "Co from the precursor alone, if its residues can form solids, and its carbon graphite, with no barrier": [0.017, 0.68, 18, 220, 1300, 1200, 58], "C left in broken ligands by its first dose": [11, 11, 14, 14, 13, 13, 14], "at_400_°C_where_the_cycles_give_no_growth": {"left_on_each_nm2": {"B*": 25, "C*": 14, "C2*": 0.058}, "most_limiting_step": "The face is still slowly filling with C, of which the doses remove less than they bring."}}, "RPBE": {"outcomes": {"50 °C": "no growth of Co, with solid CoB favoured", "75 to 650 °C": "no growth of Co, with solid B favoured"}, "°C": [100, 150, 200, 250, 300, 350, 400], "Co in a cycle": [0, 0, 0, 0, 0, 0, 0], "Co from the precursor alone, with no sink for its carbon": [0, 0, 0, 0, 0, 0, 0], "Co from the precursor alone, if its residues can form solids, and its carbon graphite, with no barrier": [0, 0, 0, 0, 0, 0, 0], "C left in broken ligands by its first dose": [0, 0, 0, 0, 0, 0, 0], "at_400_°C_where_the_cycles_give_no_growth": {"left_on_each_nm2": {"B*": 24}}}, "rev-vdW-DF2, if every adsorbate crowds every other": {"50 to 75 °C": "no growth of Co, with solid C favoured", "100 to 300 °C": "no growth of Co, with solid CoB favoured", "325 to 650 °C": "no growth of Co, with solid B favoured"}}, "one_simulated_cycle": {"about": "Cycle 100 of rev-vdW-DF2's simulation at 400 °C, on each nm². Only the largest amounts are given.", "doses": [{"dose": "Co(acac)2", "gases_given_off_less_taken_up": {}, "left_after_its_purge": {"B*": 25, "C*": 14}}, {"dose": "B2H6", "gases_given_off_less_taken_up": {}, "left_after_its_purge": {"B*": 25, "C*": 14}}]}, "simulated_window_up_to_400_°C": {"rev-vdW-DF2": "none", "r²SCAN+rVV10": "none", "optB88-vdW": "none", "RPBE": "none", "agreement": "No functional has one.", "rev-vdW-DF2, if every adsorbate crowds every other": "none"}}